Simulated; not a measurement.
{"formula": "TmPt2Sn", "space_group": "P6_3/mmc", "property": "optical response and colour of a metal", "method": {"name": "r²SCAN", "program": "our DFT code", "known_error": "In our tests on 21 metals, its reflectance near 633 nm missed the measured one by 4 percentage points in the median, but by 19 to 28 in copper, TiN and AuAl₂, and in an earlier test by 38 in VN."}, "notes": ["The spectrum is that of independent particles, without local fields or spin–orbit coupling. The free electrons' damping isn't calculated, but taken as 0.1 eV. The transitions between bands are smeared by 0.1 eV, and their lifetimes, which would smooth peaks and dips, are left out.", "A reflectance is a flat surface's at normal incidence, and the colour is that of its mirror reflection in daylight. They and ε are means over polarisations. The film is free-standing and has that mean ε, and the sunlight is AM1.5G. The sphere is far smaller than the wavelength, and a value for a range is a mean over photon energy. The dip is the lowest clear local minimum from 390 to 750 nm, and its place is only rough.", "The 4f electrons of Tm are held in the core, so every transition from or to them is missing.", "The lowest plasmon is taken as the first energy at which ε₁ rises through zero with an ε₂ under 2, or under 5 if that zero is sharp. The strongest peak of energy loss can lie far higher. Over 8 eV ε₁ often grazes zero, so the plasmon can be many eV wide, and another zero could have counted. Its energy hasn't been tested against measurement.", "The remaining notes are on the crystal's structure and ground state.", "Tm is calculated as trivalent, with its 4f electrons held in the core, so their moment and levels are left out. Its PAW file is pslibrary's, regenerated with an added f projector that was set by agreement with VASP.", "The ground state's values with spin–orbit coupling are our DFT code's without it, plus the changes that VASP finds in r²SCAN, since our DFT code can't add it with our PAW files that hold 4f electrons in the core."], "caution": "The crystal's structure or ground state is in some doubt; see the notes after the results.", "values": {"unscreened_plasma_energy_of_free_electrons_eV": 4.84, "least_unscreened_plasma_energy_over_polarisations_eV": 3.17, "polarisation_of_plasmon_and_onset": "across c", "lowest_plasmon_eV": 13.76, "interband_onset_eV": null, "reflectance_percent": {"450 nm": 32, "550 nm": 44, "633 nm": 56, "650 nm": 56}, "permittivity_at_633_nm": {"ε1": -4.3, "ε2": 13}, "dip_in_reflectance": {"wavelength_nm": 460, "reflectance_percent": 31}, "interband_ε2": {"0.5 eV": 41, "0.75 eV": 19, "1 eV": 28, "1.25 eV": 33, "1.5 eV": 16, "2 eV": 12, "3 eV": 9.7, "5 eV": 8.6}, "plasmonic_quality_−ε1/ε2_at_633_nm": 0.33, "colour_CIELAB": {"L*": 73, "a*": 6, "b*": 15, "C*": 16}, "sunlight_absorbed_by_an_opaque_piece_percent": 43, "daylight_through_a_10_nm_film_percent": 42, "width_of_hyperbolic_range_eV": 0.0, "absorption_of_a_small_sphere_in_water_um2_per_um3": {"400 to 700 nm": 22, "700 to 1350 nm": 5.6}, "mean_interband_ε2_from_800_to_2500_nm": 26}, "structure": {"cell": {"a": 4.499, "c": 8.968}, "sites": [["Tm", "2c", "1/3", "2/3", 0.25], ["Pt", "4f", "1/3", "2/3", 0.5898], ["Sn", "2a", 0, 0, 0]], "relaxed_in": "r²SCAN", "starting_structure": "a calculated one from the Open Quantum Materials Database"}, "ground_state": {"method": "r²SCAN", "program": "our DFT code", "energy_above_hull_meV_per_atom": 0, "magnetic_order_without_4f_moments": "none"}, "notes_on_the_results": {"notes": ["The free electrons' plasma energy is 4.84 eV (5.5 across c and 3.2 along c). The plasmon is given for light polarised across c, where the crystal conducts best. That polarisation's ε₁ first rises through zero at 2.36 eV, but with an ε₂ of 8.1 that is too damped to count as a plasmon. The lowest zero that is sharp, or has little loss, is the plasmon at 13.76 eV.", "Up to 8 eV, the mean ε₂ of the transitions between bands has local peaks of 36 at 1.2 eV and 11 at 3.3 eV. For light polarised across c, the ε₂ of the transitions between bands is already over 1 at 0.3 eV, the lowest energy that is looked at, so no onset is given. A clear window, in which it stays under 1 just above the plasmon, is looked for only where the plasmon lies under 5 eV.", "Between 0.5 and 5 eV, a small sphere of it in water absorbs with its most prominent peak at 2.38 eV, where its cross-section for each volume is 27 μm² per μm³ and ε is −1.2 + 8.3i for the polarisation that absorbs most. By 5 eV that cross-section has risen further, to 45. The sphere's plasmon needs ε₁ near −3.5 and a small ε₂.", "From 5.66 eV to 6.85 eV, ε₁ is negative for one polarisation and positive for another, and that is the widest of several such stretches. But to count as hyperbolic it has to be larger in size than ε₂ in both, and no such range is 0.05 eV wide. Within that stretch it comes nearest at 6.24 eV, where ε is −2.0 + 7.5i across c and 2.2 + 7.6i along c.", "The remaining notes are on the crystal's structure and ground state.", "Learned potentials relaxed some other structures of this formula and put them higher, and DFT didn't calculate them, so one may still be lower."]}, "run_times": {"this_property": ["Our DFT code, r²SCAN single point with independent-particle optics (8 atoms, 500 k-points, 76 empty bands): 10 min on 4 vCPUs (AMD EPYC)."]}}